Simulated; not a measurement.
{"formula": "Ni6Sb2P", "space_group": "P-62m", "property": "Mössbauer parameters", "of": {"nucleus": "121Sb"}, "method": {"name": "r²SCAN", "program": "dft", "known_error": "In our tests its isomer shifts missed 16 measured ones by 0.5 mm/s on average, and its quadrupole couplings missed 83 measured ones of various elements, three of them Sb's, by 10% in the median."}, "notes": ["The parameters are for atoms at rest. Velocities are for the γ ray of 37.13 keV. The coupling is eQVzz, for the ground level's tabulated quadrupole moment Q of −543 mb (Stone, IAEA, INDC(NDS)-0833, 2021).", "The isomer shift is against InSb, from the density at the nucleus by a straight line that is fitted to the measured shifts of 16 sites. In our tests that line put InSb itself at +0.47 mm/s, and not at zero. How well it ranks similar crystals hasn't been tested.", "Spin–orbit coupling is left out, which can move the gradients at and beside Sb. In our tests it moved some heavy elements' by next to nothing, and Bi's in Bi₂Se₃ by over half."], "structure": {"cell": {"a": 6.333, "c": 3.475}, "sites": [["Ni", "3f", 0.2316, 0, 0], ["Ni", "3g", 0.6448, 0, 0.5], ["Sb", "2c", "1/3", "2/3", 0], ["P", "1b", 0, 0, 0.5]], "relaxed_in": "r²SCAN", "starting_structure": "a calculated one from the Alexandria database"}, "values": {"sites": {"Sb": {"isomer_shift_mm_per_s": 1.52, "quadrupole_coupling_mm_per_s": -4.75, "Vzz_1e21_V_per_m2": 10.8, "asymmetry": 0, "Vzz_axis": "along c"}}}, "ground_state": {"method": "r²SCAN", "program": "dft", "energy_above_hull_meV_per_atom": 111, "magnetic_order": "none"}, "notes_on_the_results": {"notes": ["By Löwdin's projections, Sb's valence shell holds 1.66 s and 3.74 p electrons, of which the p orbital along the axis of Vzz holds 1.20 electrons, and the two across it 1.27 each on average. These counts move charge from anions to cations, so they compare only between sites with like neighbours, and to about 0.03 electron. In our tests an imbalance of under 0.2 electron followed the gradient poorly. In a few test crystals an s electron was worth about −19 mm/s of shift, and a p electron +1."]}, "run_times": {"this_property": ["r²SCAN single point with electric field gradients (9 atoms, 4,056 k-points): 21 s on 16 vCPUs (AMD EPYC).", "r²SCAN single point with electric field gradients (9 atoms, 1,800 k-points): 81 s on 4 vCPUs (Intel Xeon).", "r²SCAN single point (9 atoms, 896 k-points): 57 s on 4 vCPUs (Intel Xeon).", "Together these used 15 vCPU-minutes."]}}